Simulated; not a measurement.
{"formula": "KUO2S", "space_group": "P4mm", "property": "band gap", "method": {"name": "HSE06, without phonons or spin–orbit coupling", "program": "dft", "known_error": "We have no test on such magnets, and in our tests on four magnetic dioxides of actinides HSE06 missed the measured gap by 0.3 eV on average."}, "notes": ["Whether the gap is direct is judged in the zone of the magnetic cell, which is twice as large as the crystal's primitive cell and folds its bands.", "Spin–orbit coupling, which is left out, splits a partly filled f shell, and may change this gap markedly.", "The remaining notes are on the crystal's structure and ground state.", "A partly filled 5f shell has several states in r²SCAN, and a calculation can end in one that is up to 0.1 eV per atom above the lowest, with another gap and another ranking of the magnetic orders.", "The ground state's moments on uranium are the spins alone, without the orbital moments that spin–orbit coupling brings. The real moments on uranium, and their order, may be quite different, or they may vanish.", "r²SCAN puts the filled 5f levels of uranium too high and the empty ones too low, so the real gap may be much wider than r²SCAN's, as it was by 1.5 to 2 eV in our tests of three dioxides.", "r²SCAN can choose the wrong magnetic order, or give one to a crystal that really has none."], "structure": {"cell": {"a": 4.259, "c": 5.401}, "sites": [["K", "1a", 0, 0, 0], ["U", "1b", 0.5, 0.5, 0.4247], ["O", "2c", 0.5, 0, 0.4053], ["S", "1b", 0.5, 0.5, 0.9191]], "relaxed_in": "r²SCAN", "starting_structure": "a calculated one from the Alexandria database"}, "values": {"band_gap_eV": 3.05, "gap_type": "direct", "least_direct_gap_eV": 3.05, "band_gap_with_spin_orbit_eV": null}, "ground_state": {"method": "r²SCAN", "program": "dft", "energy_above_hull_meV_per_atom": 38, "band_gap_eV": 1.38, "band_gap_with_spin_orbit_eV": 0.95, "magnetic_order": "antiferromagnetic"}, "notes_on_the_results": {"notes": ["HSE06 with spin–orbit coupling isn't set up here for magnets. The change that the coupling makes in r²SCAN would leave a gap of 2.63 eV, but what it does to this partly filled shell there needn't hold in HSE06."]}, "run_times": {"this_property": ["HSE06 single point with band energies, 2 runs (10 atoms, 32 k-points, bands at 3 k-points, spin-polarised): 52 s to 1.9 min each on 16 vCPUs.", "PBEsol+U single point, 2 runs (10 atoms, 16 k-points, spin-polarised): 13 to 14 s each on 4 vCPUs (Intel Xeon).", "PBEsol+U search for the lowest filling of the orbitals (10 atoms, 16 k-points, spin-polarised, light settings): 24 s on 4 vCPUs (Intel Xeon).", "Together these used 48 vCPU-minutes."]}}